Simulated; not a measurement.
{"formula": "In7GaP8", "space_group": "F-43m", "property": "self-trapping of a carrier as a small polaron", "of": {"carrier": "hole"}, "method": {"name": "r²SCAN+rVV10 supercell at one k-point, searched from several distortions in PBEsol, with the carrier's self-interaction avoided by taking its energy from an orbital of the distorted, neutral cell and its forces from a run with a twentieth of it", "program": "VASP 6.6.1, with our DFT code for the permittivities", "known_error": "In 34 cases in oxides and halides, of which only three were free holes, it agreed with measurement on whether a carrier traps itself."}, "notes": ["A starting distortion around a single atom was calculated for P and In, and for no other element.", "Only a few of the crystal's bonds and sites were distorted, so a trap elsewhere isn't ruled out."], "caution": "The crystal's structure or ground state is in some doubt; see the notes after the results.", "structure": {"cell": {"a": 11.661}, "sites": [["In", "4a", 0, 0, 0], ["In", "24g", 0.0004, 0.25, 0.25], ["Ga", "4b", 0.5, 0.5, 0.5], ["P", "16e", 0.3804, 0.3804, 0.3804], ["P", "16e", 0.875, 0.875, 0.875]], "relaxed_in": "r²SCAN+rVV10", "starting_structure": "an ordered model of a disordered alloy, made by putting other elements into a structure from the Materials Project or the Crystallography Open Database and relaxing it with the learned potential PET-OMat"}, "values": {"trapping_energy_eV": 0.0}, "ground_state": {"method": "r²SCAN+rVV10", "program": "our DFT code", "energy_above_hull_meV_per_atom": 14, "magnetic_order": "none"}, "notes_on_the_results": {"notes": ["The supercell has 64 atoms, and its images lie 11.7 Å apart. In that cell, at one mean-value k-point, away from Γ, VASP relaxed four starting distortions with PBEsol, in which none bound the hole, and then the likeliest of them with r²SCAN+rVV10. In r²SCAN+rVV10, at that k-point, the undistorted cell's highest filled orbital is 72% on P and 26% on In, counting only what lies within spheres about the atoms.", "No self-trapped hole was found. From the likeliest starting structure it spread too far to count as localised in both functionals, even when the forces that it exerts on the atoms were artificially increased. So the trapping energy is given as 0. A large polaron, wider than the cell, isn't ruled out.", "The remaining notes are on the crystal's structure and ground state.", "At its size, the gap in r²SCAN+rVV10 is typically 20 to 40% too narrow, by our tests, and can be under half the real one."]}, "run_times": {"this_property": ["Our DFT code, r²SCAN single point, 2 runs (16 atoms): 5 s (3×3×3 k-mesh) and 8 s (5×5×5 k-mesh) on 4 vCPUs (AMD EPYC).", "Our DFT code, r²SCAN single point with band energies, 2 runs (16 atoms, 3×3×3 k-mesh): 6 s (bands at 2 k-points) and 12 s (bands at 22 k-points) on 4 vCPUs (AMD EPYC).", "Our DFT code, r²SCAN DFPT Γ-point phonons, permittivity and Born charges with their ground state (16 atoms, 4×4×4 k-mesh, 6×6×6 k-mesh for the density and further k-points of its own for the field's response): 83 s on 16 vCPUs (AMD EPYC)."]}}